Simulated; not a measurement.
{"material": "amorphous Si₉₁Ca₉ oxynitride with 55% N", "family": "silicate glasses and oxynitrides", "design": {"base": "Si", "second": "Ca", "second_percent": 9, "third": null, "third_percent": 0, "fourth": null, "fourth_percent": 0, "nitrogen": 55}, "nominal_atomic_percent": {"Ca": 3.6, "N": 32.98, "O": 26.99, "Si": 36.43}, "method": "One cell of this glass, which learned potentials quenched from the melt and DFT then relaxed. One cell's values scatter about the glass's. Springs kept the hot anions from pairing. So fast a quench leaves more disorder than a real glass has, and the composition may really crystallise or unmix. VASP then calculated the cells in r²SCAN+rVV10 at one k-point, without spin. A cell counts as relaxed if no force is over 0.15 eV/Å. A learned potential proposes how the ions follow a strain or a field, and directions in which it slides are pinned. That can leave one cell's modulus a fifth too high. The moduli are Voigt's averages, an upper bound. Neighbours are counted within 1.32 times the cation's usual distance to its three nearest anions, and their means are over the cations. The mean bond length averages each kind of bond's median. The formation energy is from the elements' crystals and molecules, whose runs had their own cutoff and k-meshes, with no correction. The electrons' responses are plain r²SCAN's. The spectrum is of independent electrons on a finer mesh, with the empty bands raised by HSE06's shift. Tauc's line is fitted where α is 30,000 to 200,000 per cm, and no gap is given where it ends well below the cells' lowest transitions. The index is at 633 nm, from ε∞ in a finite field, with that spectrum's dispersion.", "check_against_measurements": {"summary": "Against measurements on dense films and bulk glasses of oxides and oxynitrides, this method's mean error, and its root-mean-square error in a change, were: density 1% low and 5% (45 cases); Young's modulus 18% low and 21% (29 cases); index 1% high and 3% (34 cases); dielectric constant κ 3% low and 37% (76 cases); Tauc gap 13% low and 23% (31 cases, and 1 with no value). Over amorphous materials of all sorts, they were 1% high and 2% for 50 bond lengths, and 1% high and 13% for 53 coordination numbers. No formation energy or thermal conductivity was compared.", "properties": {"density": {"bar": "met", "least_change_taken_as_resolved": "12%"}, "Young's modulus": {"bar": "missed, with an error in a change of 21% (23% among films), against a bar of 11% and 64% for predicting no change", "least_change_taken_as_resolved": "26%"}, "refractive index": {"bar": "missed, with an error in a change of 4.1% among films, against a bar of 3.5% and 19% for predicting no change", "least_change_taken_as_resolved": "7%"}, "dielectric constant κ": {"bar": "missed, with an error in a change of 37% (45% among films), against a bar of 15% and 90% for predicting no change", "least_change_taken_as_resolved": "57%"}, "Tauc gap": {"bar": "missed, with an error in a change of 23%, against a bar of 9% and 39% for predicting no change", "least_change_taken_as_resolved": "26%"}, "mean bond length": {"bar": "missed, with an error in a change of 2.7% among films, against a bar of 2% and 22% for predicting no change", "least_change_taken_as_resolved": "4%"}, "mean coordination number": {"bar": "missed, with an error in a change of 13% (15% among films), against a bar of 10% and 69% for predicting no change", "least_change_taken_as_resolved": "17%"}}}, "atoms_in_the_cell": {"Ca": 4, "N": 32, "O": 26, "Si": 35}, "density_g_per_cm3": 2.833, "youngs_modulus_gpa": 150.6, "mean_coordination": 4.205, "mean_bond_length_angstrom": 1.812, "formation_energy_ev_per_atom": -1.886, "static_dielectric_constant": 7.568, "refractive_index": 1.821, "tauc_gap_ev": 5.287, "bulk_modulus_gpa": 103.682, "shear_modulus_gpa": 59.861, "electronic_dielectric_constant": 3.24, "hse06_gap_between_levels_at_gamma_ev": 4.589, "failures": [], "structure_from_the_learned_potential": {"cubic_cell_side_angstrom": 10.569, "positions_angstrom": {"Ca": [[8.055, 7.084, 7.874], [1.709, 0.014, 2.482], [3.748, 5.379, 5.428], [8.104, 9.714, 2.919]], "N": [[1.649, 8.226, 1.794], [5.587, 0.007, 0.18], [3.401, 9.039, 7.015], [1.504, 1.331, 4.67], [1.616, 4.056, 1.876], [5.434, 7.532, 10.154], [9.885, 1.326, 5.815], [7.622, 1.139, 7.377], [9.589, 7.953, 3.304], [4.254, 3.784, 1.552], [8.115, 0.711, 1.087], [6.207, 5.946, 6.517], [0.855, 9.459, 6.28], [8.119, 3.622, 5.913], [3.987, 2.24, 3.781], [6.289, 2.812, 10.452], [3.497, 6.149, 2.955], [1.211, 8.722, 9.092], [10.132, 3.418, 3.83], [4.081, 1.897, 8.997], [5.769, 1.67, 2.293], [5.055, 4.801, 9.565], [2.067, 6.871, 5.89], [4.581, 8.27, 2.06], [9.151, 9.372, 8.197], [5.851, 3.161, 7.348], [6.404, 9.198, 7.813], [0.089, 10.086, 0.769], [3.192, 1.129, 1.091], [9.805, 2.803, 8.157], [6.117, 5.699, 1.469], [10.355, 7.207, 0.582]], "O": [[3.297, 2.762, 6.329], [9.988, 0.763, 3.017], [4.791, 0.612, 6.817], [3.137, 5.973, 0.383], [6.348, 1.429, 5.028], [9.744, 4.618, 0.843], [5.477, 8.579, 5.481], [1.008, 4.819, 7.254], [10.377, 7.271, 7.4], [1.913, 0.986, 7.423], [5.952, 6.71, 3.926], [5.648, 3.943, 4.812], [9.792, 5.43, 8.947], [7.969, 7.629, 5.364], [2.74, 8.78, 4.15], [1.133, 3.897, 9.758], [3.343, 7.081, 8.691], [3.505, 9.757, 9.62], [10.059, 5.955, 5.412], [8.315, 5.492, 3.79], [10.554, 2.155, 0.888], [7.017, 8.375, 1.243], [7.986, 6.384, 10.177], [7.488, 3.051, 3.366], [2.035, 4.051, 4.519], [0.636, 5.986, 3.13]], "Si": [[5.476, 8.937, 0.682], [10.403, 1.772, 4.236], [0.497, 3.628, 0.651], [8.516, 3.936, 4.221], [2.728, 2.543, 4.782], [6.525, 4.306, 6.199], [7.764, 10.117, 7.871], [5.063, 9.395, 6.85], [9.732, 0.805, 1.187], [2.269, 8.505, 5.754], [0.875, 0.605, 6.176], [0.192, 7.327, 2.284], [8.917, 2.318, 6.896], [5.582, 4.248, 0.611], [0.083, 8.84, 7.77], [5.929, 2.509, 3.826], [0.132, 4.112, 8.455], [0.685, 8.677, 0.208], [5.338, 3.167, 9.004], [9.087, 6.803, 4.409], [2.852, 8.645, 8.618], [4.006, 0.62, 10.288], [9.548, 5.911, 10.464], [4.121, 2.112, 2.084], [6.615, 1.325, 0.853], [3.409, 1.589, 7.467], [3.056, 4.97, 1.668], [0.881, 4.416, 3.384], [0.68, 6.217, 6.49], [3.023, 7.887, 2.727], [6.191, 1.618, 6.621], [5.136, 6.637, 2.567], [4.244, 6.311, 9.781], [6.762, 6.928, 0.468], [6.379, 7.195, 5.396]]}}, "structure_relaxed_by_dft": {"cubic_cell_side_angstrom": 10.557, "positions_angstrom": {"Ca": [[8.07, 7.061, 7.854], [1.683, 10.556, 2.489], [3.759, 5.371, 5.407], [8.115, 9.7, 2.871]], "N": [[1.654, 8.215, 1.781], [5.579, 0.019, 0.176], [3.382, 9.049, 7.011], [1.498, 1.337, 4.658], [1.618, 4.049, 1.874], [5.427, 7.528, 10.141], [9.865, 1.328, 5.807], [7.611, 1.137, 7.378], [9.581, 7.952, 3.295], [4.253, 3.776, 1.552], [8.115, 0.716, 1.04], [6.199, 5.943, 6.523], [0.84, 9.448, 6.266], [8.115, 3.624, 5.921], [3.997, 2.233, 3.784], [6.282, 2.812, 10.439], [3.493, 6.143, 2.949], [1.204, 8.736, 9.08], [10.12, 3.428, 3.83], [4.071, 1.891, 8.997], [5.773, 1.658, 2.293], [5.052, 4.8, 9.555], [2.074, 6.863, 5.876], [4.581, 8.266, 2.061], [9.131, 9.35, 8.202], [5.833, 3.154, 7.345], [6.385, 9.183, 7.817], [0.074, 10.054, 0.794], [3.182, 1.108, 1.109], [9.807, 2.765, 8.17], [6.119, 5.7, 1.468], [10.345, 7.188, 0.573]], "O": [[3.296, 2.763, 6.32], [9.963, 0.779, 3.001], [4.778, 0.613, 6.818], [3.134, 5.96, 0.375], [6.34, 1.417, 5.031], [9.731, 4.595, 0.834], [5.457, 8.574, 5.481], [1.003, 4.799, 7.23], [10.381, 7.26, 7.4], [1.905, 0.994, 7.405], [5.935, 6.698, 3.94], [5.644, 3.939, 4.811], [9.765, 5.404, 8.923], [7.956, 7.634, 5.365], [2.728, 8.781, 4.142], [1.149, 3.905, 9.739], [3.327, 7.079, 8.677], [3.509, 9.727, 9.633], [10.044, 5.956, 5.405], [8.3, 5.495, 3.785], [0.029, 2.141, 0.875], [7.014, 8.373, 1.236], [7.977, 6.37, 10.159], [7.486, 3.037, 3.375], [2.042, 4.051, 4.508], [0.649, 5.989, 3.127]], "Si": [[5.461, 8.936, 0.676], [10.382, 1.78, 4.23], [0.513, 3.627, 0.642], [8.504, 3.94, 4.226], [2.729, 2.54, 4.774], [6.517, 4.303, 6.201], [7.744, 10.103, 7.882], [5.047, 9.384, 6.853], [9.729, 0.814, 1.164], [2.263, 8.5, 5.745], [0.864, 0.607, 6.164], [0.195, 7.321, 2.276], [8.907, 2.314, 6.9], [5.582, 4.244, 0.618], [0.076, 8.833, 7.758], [5.922, 2.493, 3.826], [0.136, 4.093, 8.438], [0.679, 8.662, 0.2], [5.328, 3.168, 8.998], [9.071, 6.81, 4.404], [2.841, 8.646, 8.608], [3.992, 0.619, 10.285], [9.537, 5.892, 10.442], [4.121, 2.101, 2.086], [6.612, 1.329, 0.844], [3.403, 1.597, 7.467], [3.058, 4.963, 1.669], [0.88, 4.416, 3.378], [0.687, 6.208, 6.477], [3.023, 7.884, 2.72], [6.182, 1.614, 6.618], [5.136, 6.629, 2.571], [4.237, 6.309, 9.758], [6.756, 6.924, 0.46], [6.364, 7.195, 5.405]]}}, "run_times": ["melt and quench on the learned potential PET-MAD-S 1.6 (with VASP's single points, to correct its pressure), 6 runs (97 to 102 atoms): 4,481 to 6,659 s each on 4 vCPUs (AMD EPYC, Intel Xeon).", "r²SCAN+rVV10 relaxation in VASP, 6 runs (97 to 102 atoms): 191 to 667 s each on 16 vCPUs (AMD EPYC, Intel Xeon).", "r²SCAN response to a field in VASP, 4 runs (97 to 102 atoms): 494 to 1,414 s each on 16 vCPUs (AMD EPYC, Intel Xeon).", "r²SCAN+rVV10 force constants in VASP, 4 runs (97 to 102 atoms): 446 to 702 s each on 16 vCPUs (AMD EPYC).", "r²SCAN+rVV10 elastic constants in VASP, 6 runs (97 to 102 atoms): 534 to 1,024 s each on 16 vCPUs (AMD EPYC, Intel Xeon).", "HSE06 levels in VASP, 4 runs (97 to 102 atoms): 85 to 218 s each on 16 vCPUs (AMD EPYC, Intel Xeon).", "r²SCAN optical spectrum in VASP, 4 runs (97 to 102 atoms): 436 to 626 s each on 16 vCPUs (AMD EPYC, Intel Xeon)."]}